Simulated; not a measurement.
{"formula": "BaAs2", "space_group": "Pc", "property": "second-order optical susceptibility", "method": {"name": "r²SCAN perturbation theory to third order, for the electrons at low frequency with the ions held, on the structure from r²SCAN+rVV10", "program": "The DFT code, with our own scripts for the figures over directions", "known_error": "The error of these figures isn't known, since our tests against measurement counted no such run."}, "notes": ["The response has local fields but no excitons, and keeps r²SCAN's own gap, which is about 0.6 eV on its k-mesh, though a mesh can miss the band edges."], "caution": "Some of these results are doubtful; see the notes after them.", "values": {"powder_d_pm_per_V": null, "largest_d_with_pump_and_harmonic_polarised_alike_pm_per_V": null}, "structure": {"cell": {"a": 6.58, "b": 12.606, "c": 8.099, "beta": 127.96}, "sites": [["Ba", "2a", 0, 0.0771, 0], ["Ba", "2a", 0.2791, 0.2741, 0.5697], ["Ba", "2a", 0.5516, 0.4163, 0.2027], ["As", "2a", 0.1051, 0.4885, 0.2394], ["As", "2a", 0.4305, 0.0777, 0.9055], ["As", "2a", 0.5727, 0.1083, 0.4622], ["As", "2a", 0.7189, 0.155, 0.2526], ["As", "2a", 0.8529, 0.3439, 1.0026], ["As", "2a", 0.898, 0.3467, 0.7138]], "relaxed_in": "r²SCAN+rVV10", "starting_structure": "a measured one from the Crystallography Open Database"}, "ground_state": {"method": "r²SCAN+rVV10", "program": "dft", "energy_above_hull_meV_per_atom": 0, "magnetic_order": "none"}, "notes_on_the_results": {"notes": ["This run failed a check, so its figures are only in these notes, as calculated, and aren't given as values. In r²SCAN+rVV10 the least direct gap is only 0.56 eV, under our limit of 0.7 eV, below which a response of third order depends strongly on the gap, and may not be converged.", "d = χ⁽²⁾/2 in pm/V, with x along a, y along b and z normal to both: d₁₂ = −106, d₁₃ = −61.7, d₃₁ = +51.4, d₃₂ = −28.7, d₁₁ = −25.0, d₃₃ = +15.7, and symmetry gives the rest.", "Kurtz and Perry's root mean square over orientations, as for a powder, is 95.6 pm/V. With the pump and its harmonic polarised alike, d reaches 134 pm/V, at θ = 45° from z and φ = 180° from x.", "The electrons' refractive index at low frequency is 3.037 for light polarised at θ = 52° from z and φ = 0° from x; 3.570 along b; 3.762 along c (x lies along a, and z is normal to a and b). Miller's ratio, the powder's d over the cube of the mean susceptibility of 11.0, is 0.071 pm/V. The run bounds its own numerical error at 0.09 pm/V in an entry of d.", "The remaining notes are on the crystal's structure and ground state.", "At its size, the gap in r²SCAN+rVV10 is typically 20 to 40% too narrow, by our tests, and can be under half the real one."]}, "run_times": {"this_property": ["r²SCAN DFPT Raman tensors and χ⁽²⁾ with their ground state (18 atoms, 24 k-points, 196-point k-mesh for the density and further k-points of its own for the field's response): 59 min on 16 vCPUs (AMD EPYC)."]}}